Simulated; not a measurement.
{"formula": "AgZnBr3", "space_group": "C2/m", "property": "effective masses", "method": {"name": "r²SCAN+rVV10 without spin–orbit coupling or phonons, as the bare bands' conductivity masses, averaged over each edge's carriers at 300 K", "program": "The DFT code and BoltzTraP2 26.3.1", "known_error": "In our tests against HSE06 with spin–orbit coupling, r²SCAN's mean masses were 8% off for the electrons of 12 semiconductors and 13% off for the holes of nine, which were mostly too light."}, "notes": ["The layers lie in the ab plane.", "A carrier's mass is the harmonic mean over directions.", "The distance to the next band is the least at one k-point, among the states within 0.1 eV of the edge.", "Coordinates of k are in the reciprocal axes of the conventional cell.", "The remaining notes are on the crystal's structure and ground state.", "r²SCAN+rVV10 puts Cu's and Ag's filled d levels too high, so such a compound's gap is typically 1 to 2 eV too narrow, and can close."], "structure": {"cell": {"a": 13.205, "b": 3.918, "c": 10.662, "beta": 93.4}, "sites": [["Ag", "4i", 0.1423, 0, 0.3967], ["Zn", "4i", 0.4225, 0, 0.2019], ["Br", "4i", 0.1393, 0, 0.9125], ["Br", "4i", 0.3589, 0, 0.4118], ["Br", "4i", 0.3964, 0, 0.7783]], "relaxed_in": "r²SCAN+rVV10", "starting_structure": "a calculated one from the Alexandria database"}, "values": {"electron_mass_mₑ": 0.3, "electron_masses_by_direction_mₑ": {"along b": 0.26, "at 3° from the normal to the ab plane": 0.28, "at 3° from a": 0.37}, "electron_mass_within_layers_mₑ": 0.31, "electron_density_of_states_mass_mₑ": 0.29, "effective_density_of_conduction_states_at_300_K_per_cm3": 4e+18, "conduction_bottom_at": "Γ", "distance_to_the_next_conduction_band_eV": 1.31, "hole_mass_mₑ": 1.8, "hole_masses_by_direction_mₑ": {"along b": 0.64, "at 19° from the normal to the bc plane": 14, "at 19° from c": 32}, "hole_mass_within_layers_mₑ": 1.2, "hole_density_of_states_mass_mₑ": 4.6, "effective_density_of_valence_states_at_300_K_per_cm3": 2.5e+20, "valence_top_at": "zone-boundary point k = (1, 0, 0)", "distance_to_the_next_valence_band_eV": 0.0}, "ground_state": {"method": "r²SCAN+rVV10", "program": "dft", "energy_above_hull_meV_per_atom": 29, "magnetic_order": "none"}, "run_times": {"this_property": ["r²SCAN+rVV10 single point with band energies, 6 runs (10 atoms, 40 k-points): from 8 s (bands at 251 k-points) to 28 s (bands at 60 k-points) on 16 vCPUs (Intel Xeon), summing to 77 s.", "r²SCAN+rVV10 single point with band energies (10 atoms, 40 k-points, bands at 1 k-point): 9 s on 4 vCPUs (Intel Xeon).", "BoltzTraP2, band interpolation and Boltzmann transport (10 atoms, 3 bands, 642 irreducible k-points): 21 s on 4 vCPUs (Intel Xeon).", "Together these used 23 vCPU-minutes."]}}